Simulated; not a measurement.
{"material": "Ni₃Al on Ge(001)", "family": "metallic compounds on silicon and germanium", "design": {"semiconductor": "Ge", "face": "(001)", "contact": "Ni3Al"}, "name": "Ni₃Al on Ge(001)", "semiconductor": "Ge", "semiconductor_face": "(001)", "contact": "Ni3Al", "contact_structure": "Cu₃Au type", "contact_space_group": "Pm-3m", "spin": "parallel moments", "terminating_element": null, "segregated_element": null, "method": "Periodic cells of alternating semiconductor and contact, each with two interfaces and its own orientation of the contact, which takes the strain. The learned potential PET-MAD chose each cell's endings and arrangement. Our DFT code then relaxed all but the semiconductor's middle in r²SCAN (PAW, 480 eV). A barrier joins r²SCAN's Fermi level to the bulk's HSE06 band edges through the electrostatic potential in that middle, with spin–orbit coupling in the valence edge. It and the interface energy are means of the cell's two interfaces. The interface energy is against the bulk semiconductor and the strained contact, whose strain energy is the learned potential's, at the chemical potentials given, which are in the middle of any range that is left free, and against the pure element for any added atoms. That with no reservoir has each cell at the potentials that favour it least, of those that the two crystals allow. A relaxation has settled once its forces are under 0.12 eV/Å and the next step promises under 0.03 eV, or once they are under 0.35 eV/Å and two steps have gained under 0.03 eV.", "check_against_measurements": {"summary": "This method failed its comparison with measurements on such contacts. Against published barriers of 12 compound contacts on Si and Ge, half of them sputtered nitrides and most with one reading, it was 0.30 eV off (root mean square). The difference between two contacts was 0.36 eV off, which is worse than the 0.26 eV of predicting none, and had the right sign in only 7 of 18 pairs that differ by 0.2 eV or more. Three of the nitrides, including the worst miss, had an amorphous layer at the interface, which the calculation lacks, but it fails without them too. SiGe and interface energies are unchecked. So these values are this method's, and aren't known to be a real contact's.", "properties": {}}, "notes": ["every interface is clean and at 0 K; the search lets the outer 3 to 4 Å of each crystal mix, which for a reactive metal can take up most or all of the contact, as that may be only 11 Å thick", "the search is short and can miss the lowest arrangement, and the barriers have no image lowering or band bending", "the k-mesh is shifted to leave out the zone's centre, so states at a band's very edge aren't sampled; a negative barrier means that the Fermi level lies in the band, and its size is rough", "VASP supplied the band edges' small steps from the k-mesh to the true extrema, and the spin–orbit shift", "the learned potential has no spin; in r²SCAN the moments were set parallel and no other order was tried, though the real crystal may be antiferromagnetic or nonmagnetic"], "caution": "Some of these results are doubtful; see the notes after them.", "electron_barrier_eV": 0.44, "hole_barrier_eV": 0.21, "hse06_band_gap_eV": 0.65, "interface_energy_J_per_m2": 0.9, "interface_energy_with_no_reservoir_J_per_m2": 1.14, "values_are": "means over the cells", "cells_without_a_result": 0, "barrier_standard_error_eV": 0.14, "barrier_standard_error_is": "from the 0.14 eV by which such a contact's cells usually scatter", "chemical_potentials_against_the_elements_eV": {"Ge": 0.0, "Ni": -0.28, "Al": -0.85}, "cells": [{"contact_face": "(100)", "contact_strains_percent": [1.8, 1.8], "area_angstrom2": 64.4, "formula": "Al20Ge64Ni67", "electron_barrier_eV": 0.44, "hole_barrier_eV": 0.21, "interface_energy_J_per_m2": 0.9, "depth_of_the_deepest_atom_whose_bonding_differs_from_the_bulks_angstrom": 5.6, "k_mesh": [4, 4, 1], "largest_force_eV_per_angstrom": 0.068, "relaxation_settled": true, "thickest_mixed_layer_angstrom": 2.4, "contact_atoms": 87, "contact_atoms_over_3.6_angstrom_from_the_semiconductors": 48, "structure_from_the_learned_potential": {"lattice_angstrom": [[8.027, 0.0, 0.0], [0.0, 8.027, 0.0], [-3.44, -2.306, 36.89]], "species": ["Al", "Al", "Al", "Al", "Ni", "Ni", "Al", "Ni", "Ni", "Ni", "Ni", "Ni", "Ni", "Ni", "Ge", "Ge", "Ni", "Ge", "Ni", "Ge", "Ge", "Ge", "Ge", "Ni", "Ge", "Ni", "Ge", "Ge", "Ge", "Ge", "Ge", "Ge", "Ge", "Ge", "Ge", "Ge", "Ge", "Ge", "Ge", "Ge", "Ge", "Ge", "Ge", "Ge", "Ge", "Ge", "Ge", "Ge", "Ge", "Ge", "Ge", "Ge", "Ge", "Ge", "Ge", "Ge", "Ge", "Ge", "Ge", "Ge", "Ge", "Ge", "Ge", "Ge", "Ge", "Ge", "Ge", "Ge", "Ge", "Ge", "Ge", "Ge", "Ge", "Ge", "Ge", "Ge", "Ge", "Ge", "Ni", "Ni", "Ge", "Ni", "Ge", "Ni", "Ni", "Ni", "Ge", "Ni", "Ni", "Ge", "Ni", "Ni", "Ni", "Al", "Ni", "Ni", "Al", "Al", "Ni", "Al", "Al", "Ni", "Ni", "Ni", "Ni", "Ni", "Ni", "Ni", "Ni", "Ni", "Ni", "Ni", "Ni", "Ni", "Ni", "Ni", "Al", "Al", "Al", "Al", "Al", "Ni", "Ni", "Ni", "Ni", "Ni", "Ni", "Ni", "Ni", "Ni", "Ni", "Ni", "Ni", "Ni", "Ni", "Ni", "Al", "Al", "Al", "Al", "Al", "Ni", "Ni", "Ni", "Ni", "Ni", "Ni", "Ni", "Ni", "Ni", "Ni"], "cartesian_positions_angstrom": [[1.756, 6.14, -12.536], [5.063, 7.702, -12.424], [6.453, 4.551, -12.417], [3.265, 3.002, -12.351], [5.816, 2.127, -12.329], [4.126, 5.364, -12.355], [0.249, 1.217, -12.318], [7.398, 6.904, -12.333], [2.746, 0.528, -12.22], [0.71, 3.664, -12.146], [2.39, 4.592, -10.671], [4.977, 3.762, -10.622], [6.521, 0.476, -10.592], [1.149, 7.633, -10.637], [8.085, 5.55, -10.506], [4.328, 1.494, -10.458], [5.724, 6.13, -10.442], [3.392, 6.63, -10.422], [1.932, 2.058, -10.283], [7.323, 2.689, -10.294], [5.772, 4.619, -8.605], [5.898, 7.565, -8.572], [2.019, 0.349, -8.598], [1.329, 6.006, -8.625], [2.11, 3.734, -8.57], [0.393, 2.086, -8.131], [7.914, 4.312, -7.407], [7.963, 7.789, -7.266], [3.978, 0.025, -7.123], [3.98, 4.024, -7.036], [3.973, 6.054, -5.669], [4.04, 2.003, -5.663], [0.017, 5.986, -5.623], [0.013, 2.009, -5.798], [6.02, 2.007, -4.257], [6.02, 6.02, -4.257], [2.007, 2.007, -4.257], [2.007, 6.02, -4.257], [6.02, 4.013, -2.838], [6.02, 8.027, -2.838], [2.007, 4.013, -2.838], [2.007, 8.027, -2.838], [0.0, 0.0, -1.419], [0.0, 4.013, -1.419], [4.013, 0.0, -1.419], [4.013, 4.013, -1.419], [0.0, 2.007, 0.0], [0.0, 6.02, 0.0], [4.013, 2.007, 0.0], [4.013, 6.02, 0.0], [2.007, 6.02, 1.419], [2.007, 2.007, 1.419], [6.02, 6.02, 1.419], [6.02, 2.007, 1.419], [2.007, 8.027, 2.838], [2.007, 4.013, 2.838], [6.02, 8.027, 2.838], [6.02, 4.013, 2.838], [4.013, 4.013, 4.257], [4.013, 0.0, 4.257], [8.027, 4.013, 4.257], [8.027, 0.0, 4.257], [3.998, 6.018, 5.725], [4.014, 2.004, 5.658], [8.018, 6.018, 5.682], [8.028, 2.011, 5.692], [5.994, 2.018, 7.097], [2.038, 1.981, 7.107], [6.038, 6.037, 7.15], [1.96, 5.974, 7.166], [6.031, 4.003, 8.525], [2.017, 8.02, 8.527], [6.117, 0.054, 8.562], [1.938, 3.924, 8.614], [0.039, 3.285, 10.161], [3.776, 4.266, 10.237], [4.37, 8.022, 10.276], [7.852, 0.615, 10.296], [2.123, 7.946, 10.747], [5.991, 4.1, 10.788], [1.856, 5.787, 11.521], [4.131, 6.157, 11.674], [6.436, 5.967, 12.0], [6.0, 0.139, 12.15], [7.203, 2.228, 12.306], [0.13, 4.484, 12.259], [4.834, 2.785, 12.306], [0.327, 7.355, 12.312], [2.571, 3.657, 12.364], [1.496, 1.512, 12.414], [3.732, 0.764, 12.447], [4.075, 4.613, 14.083], [2.194, 7.831, 14.106], [4.699, 7.074, 14.097], [0.792, 2.981, 14.164], [5.495, 1.488, 14.194], [6.481, 3.835, 14.192], [1.539, 5.387, 14.186], [7.156, 6.221, 14.199], [7.792, 0.631, 14.264], [3.147, 2.243, 14.387], [1.501, 1.393, 15.943], [6.297, 7.826, 15.916], [3.143, 6.23, 15.838], [7.975, 4.624, 15.927], [4.775, 3.073, 15.94], [0.724, 7.027, 15.907], [5.543, 5.44, 15.874], [2.347, 3.858, 15.921], [7.144, 2.234, 15.936], [3.916, 0.574, 15.89], [2.336, 7.822, 17.632], [7.142, 6.229, 17.63], [3.939, 4.649, 17.641], [0.731, 3.031, 17.641], [5.526, 1.417, 17.624], [7.935, 0.604, 17.64], [4.726, 7.02, 17.643], [1.539, 5.442, 17.65], [6.35, 3.846, 17.66], [3.137, 2.221, 17.621], [1.526, 1.414, 19.347], [6.338, 7.839, 19.347], [3.137, 6.235, 19.373], [7.952, 4.636, 19.374], [4.735, 3.022, 19.359], [0.722, 7.038, 19.359], [5.546, 5.434, 19.375], [2.333, 3.824, 19.369], [7.14, 2.218, 19.352], [3.931, 0.615, 19.351], [2.329, 7.842, 21.088], [7.149, 6.257, 21.095], [3.946, 4.625, 21.094], [0.713, 3.014, 21.087], [5.538, 1.405, 21.086], [7.938, 0.609, 21.078], [4.744, 7.048, 21.077], [1.539, 5.449, 21.08], [6.341, 3.821, 21.091], [3.122, 2.202, 21.074], [1.498, 1.404, 22.808], [6.332, 7.84, 22.862], [3.169, 6.246, 22.809], [7.973, 4.666, 22.785], [4.708, 2.98, 22.804], [0.737, 7.058, 22.832], [5.561, 5.449, 22.802], [2.329, 3.823, 22.775], [7.11, 2.197, 22.811], [3.936, 0.6, 22.816]]}, "structure_relaxed_in_r2scan": {"lattice_angstrom": [[8.027, 0.0, 0.0], [0.0, 8.027, 0.0], [-3.446, -2.301, 36.887]], "species": ["Al", "Al", "Al", "Al", "Ni", "Ni", "Al", "Ni", "Ni", "Ni", "Ni", "Ni", "Ni", "Ni", "Ge", "Ge", "Ni", "Ge", "Ni", "Ge", "Ge", "Ge", "Ge", "Ni", "Ge", "Ni", "Ge", "Ge", "Ge", "Ge", "Ge", "Ge", "Ge", "Ge", "Ge", "Ge", "Ge", "Ge", "Ge", "Ge", "Ge", "Ge", "Ge", "Ge", "Ge", "Ge", "Ge", "Ge", "Ge", "Ge", "Ge", "Ge", "Ge", "Ge", "Ge", "Ge", "Ge", "Ge", "Ge", "Ge", "Ge", "Ge", "Ge", "Ge", "Ge", "Ge", "Ge", "Ge", "Ge", "Ge", "Ge", "Ge", "Ge", "Ge", "Ge", "Ge", "Ge", "Ge", "Ni", "Ni", "Ge", "Ni", "Ge", "Ni", "Ni", "Ni", "Ge", "Ni", "Ni", "Ge", "Ni", "Ni", "Ni", "Al", "Ni", "Ni", "Al", "Al", "Ni", "Al", "Al", "Ni", "Ni", "Ni", "Ni", "Ni", "Ni", "Ni", "Ni", "Ni", "Ni", "Ni", "Ni", "Ni", "Ni", "Ni", "Al", "Al", "Al", "Al", "Al", "Ni", "Ni", "Ni", "Ni", "Ni", "Ni", "Ni", "Ni", "Ni", "Ni", "Ni", "Ni", "Ni", "Ni", "Ni", "Al", "Al", "Al", "Al", "Al", "Ni", "Ni", "Ni", "Ni", "Ni", "Ni", "Ni", "Ni", "Ni", "Ni"], "cartesian_positions_angstrom": [[1.76, 6.13, -12.534], [5.076, 7.698, -12.436], [6.456, 4.542, -12.428], [3.266, 2.992, -12.353], [5.812, 2.118, -12.369], [4.148, 5.36, -12.381], [0.263, 1.223, -12.309], [7.393, 6.895, -12.333], [2.739, 0.52, -12.241], [0.746, 3.669, -12.17], [2.436, 4.597, -10.669], [4.94, 3.758, -10.652], [6.564, 0.47, -10.614], [1.138, 7.62, -10.639], [8.108, 5.515, -10.531], [4.371, 1.484, -10.464], [5.736, 6.122, -10.435], [3.41, 6.659, -10.494], [1.957, 2.052, -10.263], [7.23, 2.724, -10.327], [5.817, 4.564, -8.639], [5.88, 7.594, -8.604], [2.0, 0.349, -8.602], [1.294, 6.008, -8.606], [2.101, 3.733, -8.573], [0.386, 2.075, -8.134], [7.914, 4.297, -7.353], [7.922, 7.812, -7.251], [3.971, 0.009, -7.122], [3.987, 4.012, -7.048], [3.977, 6.037, -5.67], [4.036, 1.996, -5.666], [0.016, 5.998, -5.615], [0.007, 2.023, -5.793], [6.02, 2.007, -4.257], [6.02, 6.02, -4.257], [2.007, 2.007, -4.257], [2.007, 6.02, -4.257], [6.02, 4.013, -2.838], [6.02, 8.027, -2.838], [2.007, 4.013, -2.838], [2.007, 8.027, -2.838], [0.0, 0.0, -1.419], [0.0, 4.013, -1.419], [4.013, 0.0, -1.419], [4.013, 4.013, -1.419], [0.0, 2.007, 0.0], [0.0, 6.02, 0.0], [4.013, 2.007, 0.0], [4.013, 6.02, 0.0], [2.007, 6.02, 1.419], [2.007, 2.007, 1.419], [6.02, 6.02, 1.419], [6.02, 2.007, 1.419], [2.007, 8.027, 2.838], [2.007, 4.013, 2.838], [6.02, 8.027, 2.838], [6.02, 4.013, 2.838], [4.013, 4.013, 4.257], [4.013, 0.0, 4.257], [8.027, 4.013, 4.257], [8.027, 0.0, 4.257], [3.99, 6.022, 5.729], [4.02, 2.003, 5.654], [8.01, 6.017, 5.687], [8.03, 2.015, 5.688], [5.998, 2.039, 7.09], [2.041, 1.998, 7.096], [6.026, 6.042, 7.155], [1.954, 5.991, 7.178], [6.052, 4.01, 8.532], [2.0, 8.055, 8.538], [6.112, 0.075, 8.552], [1.958, 3.93, 8.614], [0.058, 3.294, 10.164], [3.799, 4.29, 10.259], [4.372, 8.06, 10.276], [7.848, 0.617, 10.313], [2.13, 7.92, 10.753], [6.008, 4.095, 10.8], [1.881, 5.783, 11.565], [4.142, 6.222, 11.683], [6.417, 5.953, 12.034], [6.012, 0.138, 12.118], [7.23, 2.236, 12.283], [0.134, 4.505, 12.262], [4.837, 2.788, 12.319], [0.335, 7.332, 12.315], [2.558, 3.626, 12.348], [1.499, 1.473, 12.437], [3.736, 0.757, 12.447], [4.047, 4.626, 14.081], [2.199, 7.804, 14.107], [4.702, 7.082, 14.105], [0.779, 2.98, 14.166], [5.51, 1.479, 14.183], [6.482, 3.83, 14.185], [1.54, 5.366, 14.206], [7.173, 6.212, 14.206], [7.791, 0.625, 14.251], [3.154, 2.246, 14.368], [1.502, 1.383, 15.926], [6.303, 7.821, 15.914], [3.142, 6.227, 15.85], [7.97, 4.614, 15.938], [4.782, 3.072, 15.924], [0.723, 7.022, 15.918], [5.544, 5.442, 15.873], [2.343, 3.841, 15.926], [7.148, 2.228, 15.934], [3.918, 0.579, 15.884], [2.337, 7.826, 17.632], [7.142, 6.229, 17.63], [3.937, 4.64, 17.634], [0.733, 3.016, 17.636], [5.526, 1.414, 17.613], [7.938, 0.599, 17.636], [4.725, 7.019, 17.634], [1.542, 5.439, 17.642], [6.344, 3.845, 17.653], [3.141, 2.216, 17.615], [1.529, 1.413, 19.349], [6.339, 7.839, 19.341], [3.135, 6.233, 19.367], [7.952, 4.63, 19.361], [4.736, 3.016, 19.353], [0.722, 7.036, 19.354], [5.542, 5.434, 19.362], [2.332, 3.82, 19.361], [7.144, 2.215, 19.344], [3.936, 0.613, 19.347], [2.332, 7.838, 21.079], [7.137, 6.249, 21.082], [3.949, 4.622, 21.078], [0.712, 3.019, 21.085], [5.545, 1.406, 21.072], [7.938, 0.606, 21.072], [4.745, 7.044, 21.071], [1.535, 5.45, 21.075], [6.342, 3.82, 21.08], [3.126, 2.199, 21.07], [1.494, 1.401, 22.789], [6.332, 7.838, 22.854], [3.174, 6.247, 22.797], [7.97, 4.664, 22.781], [4.711, 2.982, 22.794], [0.733, 7.053, 22.812], [5.555, 5.443, 22.802], [2.337, 3.826, 22.757], [7.112, 2.201, 22.804], [3.94, 0.602, 22.803]]}}], "notes_on_the_results": {"known_limit": "In the comparison with measurements, six of the seven contacts on Ge whose electron barriers were calculated under 0.35 eV measure 0.49 to 0.60 eV. So a low calculated electron barrier on Ge, or a high one for holes, is probably not a real contact's. ", "notes": ["in its cell the two crystals have mixed, so the interface isn't abrupt: the barrier there is that of the mixed layer found, and not of the contact's own crystal and face, and the interface energy includes the heat of that reaction, as far as this thin cell and short search let it go", "the search could add or remove atoms at the chemical potentials given, as if from a reservoir, and the interface energy includes what that gained; had the two crystals been their only source, with pure elements left over, the same cells would give 1.14 J/m², or less if those elements reacted in turn"]}, "run_times": ["structure search with the learned potential PET-MAD (151 atoms): 814 s on 16 vCPUs (AMD EPYC).", "r²SCAN relaxation in our DFT code (151 atoms): 329 s on 16 vCPUs (AMD EPYC).", "r²SCAN single point in our DFT code (151 atoms): 3,904 s on 60 vCPUs (Intel Xeon)."]}